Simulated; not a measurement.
{"formula": "HoCoGe", "space_group": "Pnma", "property": "Bader charges", "method": {"name": "r²SCAN, with Bader's analysis of the density", "program": "our DFT code", "known_error": "In our tests on ten compounds of lanthanides with 4f in the core, our DFT code's charge on the lanthanide was 0.03 to 0.08 e higher than VASP's, and no other element's differed by more."}, "notes": ["A Bader charge is not an oxidation state: in a salt it's usually smaller, and in an alloy it also counts how the atoms share the space.", "Our own script averages the atoms' charges, and gives any maximum of the density on a bond between two like atoms of a non-metal or metalloid to those atoms.", "Electrons between the atoms, as in an electride, count as an atom's unless the density has a maximum there.", "The remaining notes are on the crystal's structure and ground state.", "A real form can lie above another if it is made at high pressure or temperature. DFT can also misrank two forms, as r²SCAN puts rutile above anatase, and hcp Co above bcc.", "Ho is calculated as trivalent, with its 4f electrons held in the core, so their moment and levels are left out. Its PAW file is pslibrary's, regenerated with an added f projector that was set by agreement with VASP.", "r²SCAN puts the magnetic metals Cr, Fe and Co too low in energy beside many of their compounds, so one that has been made can seem unstable, most of all where that element is among its competing phases.", "A non-collinear magnetic order, of which none was calculated, may be lower.", "r²SCAN can give a metal moments that are too large, or that the real one lacks, and can choose the wrong order."], "caution": "The crystal's structure or ground state is in some doubt; see the notes after the results.", "structure": {"cell": {"a": 6.918, "b": 4.258, "c": 7.064}, "sites": [["Ho", "4c", 0.0178, 0.25, 0.2016], ["Co", "4c", 0.3416, 0.25, 0.9315], ["Ge", "4c", 0.2028, 0.25, 0.6021]], "relaxed_in": "r²SCAN", "starting_structure": "a calculated one from the Materials Project"}, "values": {"mean_charges_e": {"Ho": 1.5, "Co": -0.5, "Ge": -0.99}, "mean_basin_volumes_Å3": {"Ho": 15.8, "Co": 15.5, "Ge": 20.7}}, "ground_state": {"method": "r²SCAN", "program": "our DFT code", "energy_above_hull_meV_per_atom": 10, "magnetic_order_without_4f_moments": "antiferromagnetic"}, "notes_on_the_results": {"notes": ["The remaining notes are on the crystal's structure and ground state.", "The crystal lies 10 meV per atom above another structure of this formula, one built by analogy with a form of CeCoGe, in space group P4/nmm."]}, "run_times": {"this_property": ["Our DFT code, r²SCAN single point with Bader charges (12 atoms, 400 k-points, spin-polarised): 81 s on 16 vCPUs (AMD EPYC)."]}}